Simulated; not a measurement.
{"formula": "BPBr6", "space_group": "Pnma", "property": "orbital make-up of the electronic states", "method": {"name": "r²SCAN+rVV10, with Löwdin's projections of the states", "program": "our DFT code", "known_error": "In our tests on 61 crystals, our DFT code and VASP agreed within 0.05 eV on a centre and 1 point on a share nine times in ten, but another choice of orbitals often changes a share by 10 to 60% of itself, and typically moves a centre by 0.1 eV, or by 0.3 for an early metal's d and 0.7 for a metal's p."}, "notes": ["Our DFT code projects the states on free atoms' orbitals, made orthogonal by Löwdin's method, and our own script averages over energy, so counts and shares are approximate.", "A shell's centre is the mean energy of the middle 80% of its filled states, over all its element's atoms, and its marks are the means around their 10% and 90% points. Its count includes its share of the bonds, so a formally empty shell has one too.", "Energies are from the valence-band top, and states are counted down to −17 eV. A shell may have gaps between its marks, so its centre is a mean and needn't be a level. Weight in a distant band can pull a mark far out, and the centre too.", "The shares of the highest filled and the lowest empty state are means over any states that are degenerate with them. Those within 0.3 eV can differ, since a flatter band nearby can outweigh that state.", "The rest of the states lies in shells that aren't named, such as most elements' outer s, or in no orbital, as between the atoms.", "These states are calculated without spin–orbit coupling, which would split Br 4p.", "The remaining notes are on the crystal's structure and ground state.", "In a crystal of molecules, the gap in r²SCAN+rVV10 was typically 35 to 45% narrower than by G₀W₀ in our tests."], "values": {"filled_shells": {"B 2p": {"electrons_per_atom": 2.3, "centre_eV": null, "lower_mark_eV": null, "upper_mark_eV": -2.4}, "P 3p": {"electrons_per_atom": 2.7, "centre_eV": null, "lower_mark_eV": null, "upper_mark_eV": -3.2}, "Br 4p": {"electrons_per_atom": 5.2, "centre_eV": -1.93, "lower_mark_eV": -5.1, "upper_mark_eV": -0.3}}, "shares_within_0.3_eV_of_the_valence_band_top_percent": {"Br 4p": 98, "P 3p": 1, "the rest": 1}, "shares_within_0.3_eV_of_the_conduction_band_bottom_percent": {"Br 4p": 53, "P 3p": 15, "B 2p": 3, "the rest": 29}, "shares_of_the_highest_filled_state_percent": {"Br 4p": 100}, "shares_of_the_lowest_empty_state_percent": {"Br 4p": 53, "P 3p": 16, "B 2p": 1, "the rest": 29}}, "structure": {"cell": {"a": 12.113, "b": 11.001, "c": 6.985}, "sites": [["B", "4c", 0.1472, 0.25, 0.0715], ["P", "4c", 0.1025, 0.25, 0.7966], ["Br", "4c", 0.0035, 0.25, 0.2123], ["Br", "4c", 0.2417, 0.25, 0.6017], ["Br", "8d", 0.0045, 0.0906, 0.729], ["Br", "8d", 0.2343, 0.0983, 0.1048]], "relaxed_in": "r²SCAN+rVV10", "starting_structure": "a calculated one from the Materials Project"}, "ground_state": {"method": "r²SCAN+rVV10", "program": "our DFT code", "energy_above_hull_meV_per_atom": 0, "magnetic_order": "none"}, "notes_on_the_results": {"notes": ["Part of B 2p lies far down, among the s bands, which pull its lower mark down to −14.0 eV, and can pull its centre too, which comes out at −6.11 eV, so neither is given as a value.", "Part of P 3p lies far down, among the s bands, which pull its lower mark down to −15.1 eV, and can pull its centre too, which comes out at −6.66 eV, so neither is given as a value."]}, "run_times": {"this_property": ["Our DFT code, r²SCAN+rVV10 single point with density of states (32 atoms, 36 k-points, 200-point k-mesh for the density of states): 68 s on 16 vCPUs (AMD EPYC)."]}}